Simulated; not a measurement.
{"formula": "BaAgAsS3", "space_group": "C2/m", "property": "band gap under pressure", "method": {"name": "r²SCAN+rVV10, from cells of slightly less and more volume with the shape and atoms relaxed, at 0 K", "program": "dft", "known_error": "In our tests of r²SCAN on nine mostly stiff crystals without moments, the gap's dE/d ln V was on average 1.0 eV from the measured one and its dE/dP 7 meV per GPa, though a soft crystal's error per GPa can be many times that."}, "notes": ["The remaining notes are on the crystal's structure and ground state.", "r²SCAN+rVV10 puts Cu's and Ag's filled d levels too high, so such a compound's gap is typically 0.6 to 1.1 eV too narrow, and can close."], "caution": "Some of these results are doubtful; see the notes after them.", "structure": {"cell": {"a": 10.312, "b": 7.366, "c": 8.525, "beta": 112.69}, "sites": [["Ag", "4g", 0, 0.1975, 0], ["Ba", "4i", 0.2067, 0, 0.6695], ["As", "4i", 0.404, 0, 0.3109], ["S", "4i", 0.242, 0, 0.0547], ["S", "8j", 0.0412, 0.2549, 0.303]], "relaxed_in": "r²SCAN+rVV10", "starting_structure": "a calculated one from the Alexandria database"}, "values": {"gap_slope_with_pressure_meV_per_GPa": -85.1, "gap_slope_with_log_volume_eV": 3.3, "least_direct_gap_slope_with_log_volume_eV": 3.74, "hydrostatic_bulk_modulus_GPa": 38.8}, "ground_state": {"method": "r²SCAN+rVV10", "program": "dft", "energy_above_hull_meV_per_atom": 61, "band_gap_eV": 1.37, "magnetic_order": "none"}, "notes_on_the_results": {"notes": ["With 2% less and more volume (steps of 0.02 in ln V), and the shape and atoms relaxed, the pressure changes by +0.82 and −0.73 GPa, which is a bulk modulus of 38.8 GPa. Each 1% of volume changes a by 0.33%, b by 0.42% and c by 0.29%, and the angles too.", "The r²SCAN+rVV10 gap changes by −64 meV when squeezed and by +68 meV when stretched, so dE/d ln V is 3.30 eV and dE/dP is −85.1 meV per GPa.", "The least direct gap changes by −72 meV when squeezed and by +77 meV when stretched, so its dE/d ln V is 3.74 eV and its dE/dP is −96.4 meV per GPa.", "Its elastic constants didn't settle whether the structure is mechanically stable, and these results are for it with its symmetry kept."]}, "run_times": {"this_property": ["r²SCAN+rVV10 relaxation in a fixed cell, 9 runs (12 atoms, 144 k-points): from 13 s (4 steps) to 31 s (6 steps) on 16 vCPUs (AMD EPYC), summing to 3.1 min.", "r²SCAN+rVV10 single point with band energies, 3 runs (12 atoms, bands at 60 k-points): from 9 s to 10 s (both of those: 36 k-points) on 16 vCPUs (AMD EPYC), summing to 29 s.", "Together these used 57 vCPU-minutes."]}}